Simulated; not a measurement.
{"material": "amorphous Zr₆₀Hf₄₀ oxynitride with 50% N", "family": "amorphous high-κ oxides", "design": {"base": "Hf", "second": "Zr", "second_percent": 60, "third": null, "third_percent": 0, "fourth": null, "fourth_percent": 0, "nitrogen": 50}, "nominal_atomic_percent": {"Hf": 15.38, "N": 30.77, "O": 30.77, "Zr": 23.08}, "method": "One cell of this glass, which learned potentials quenched from the melt and DFT then relaxed. One cell's values scatter about the glass's. Springs kept the hot anions from pairing. So fast a quench leaves more disorder than a real glass has, and the composition may really crystallise or unmix. VASP then calculated the cells in r²SCAN+rVV10 at one k-point, without spin. A cell counts as relaxed if no force is over 0.15 eV/Å. A learned potential proposes how the ions follow a strain or a field, and directions in which it slides are pinned. That can leave one cell's modulus a fifth too high. The moduli are Voigt's averages, an upper bound. Neighbours are counted within 1.32 times the cation's usual distance to its three nearest anions, and their means are over the cations. The mean bond length averages each kind of bond's median. The formation energy is from the elements' crystals and molecules, whose runs had their own cutoff and k-meshes, with no correction. The electrons' responses are plain r²SCAN's. The spectrum is of independent electrons on a finer mesh, with the empty bands raised by HSE06's shift. Tauc's line is fitted where α is 30,000 to 200,000 per cm, and no gap is given where it ends well below the cells' lowest transitions. The index is at 633 nm, from ε∞ in a finite field, with that spectrum's dispersion.", "check_against_measurements": {"summary": "Against measurements on dense films and bulk glasses of oxides and oxynitrides, this method's mean error, and its root-mean-square error in a change, were: density 1% low and 5% (45 cases); Young's modulus 18% low and 21% (29 cases); index 1% high and 3% (34 cases); dielectric constant κ 3% low and 37% (76 cases); Tauc gap 13% low and 23% (31 cases, and 1 with no value). Over amorphous materials of all sorts, they were 1% high and 2% for 50 bond lengths, and 1% high and 13% for 53 coordination numbers. No formation energy or thermal conductivity was compared.", "properties": {"density": {"bar": "met", "least_change_taken_as_resolved": "12%"}, "Young's modulus": {"bar": "missed, with an error in a change of 21% (23% among films), against a bar of 11% and 64% for predicting no change", "least_change_taken_as_resolved": "26%"}, "refractive index": {"bar": "missed, with an error in a change of 4.1% among films, against a bar of 3.5% and 19% for predicting no change", "least_change_taken_as_resolved": "7%"}, "dielectric constant κ": {"bar": "missed, with an error in a change of 37% (45% among films), against a bar of 15% and 90% for predicting no change", "least_change_taken_as_resolved": "57%"}, "Tauc gap": {"bar": "missed, with an error in a change of 23%, against a bar of 9% and 39% for predicting no change", "least_change_taken_as_resolved": "26%"}, "mean bond length": {"bar": "missed, with an error in a change of 2.7% among films, against a bar of 2% and 22% for predicting no change", "least_change_taken_as_resolved": "4%"}, "mean coordination number": {"bar": "missed, with an error in a change of 13% (15% among films), against a bar of 10% and 69% for predicting no change", "least_change_taken_as_resolved": "17%"}}}, "known_limit": "In the comparison with measurements, five of nine films with much La or Zr had a calculated κ of 1.6 to 1.8 times the measured one, though two of LaLuO₃ had a third too little. So a rise in κ that comes from adding either may not be real.", "atoms_in_the_cell": {"Hf": 16, "N": 32, "O": 32, "Zr": 24}, "density_g_per_cm3": 7.259, "youngs_modulus_gpa": 150.879, "mean_coordination": 6.05, "mean_bond_length_angstrom": 2.164, "formation_energy_ev_per_atom": -2.611, "bulk_modulus_gpa": 129.364, "shear_modulus_gpa": 57.781, "failures": [], "structure_from_the_learned_potential": {"cubic_cell_side_angstrom": 11.098, "positions_angstrom": {"Hf": [[4.758, 5.077, 3.22], [0.408, 7.993, 4.258], [0.184, 0.336, 9.876], [8.857, 9.826, 8.97], [10.498, 8.489, 1.181], [2.325, 10.107, 3.739], [7.652, 4.328, 5.907], [1.735, 6.195, 1.814], [10.805, 2.166, 5.16], [2.102, 3.007, 2.577], [4.397, 4.163, 8.243], [2.328, 5.25, 5.557], [0.724, 5.131, 10.162], [5.647, 6.024, 0.468], [2.126, 2.436, 10.661], [2.894, 10.017, 9.996]], "N": [[0.832, 3.735, 6.153], [6.507, 7.562, 7.741], [5.802, 0.391, 6.36], [3.854, 6.24, 4.583], [2.215, 0.807, 2.763], [8.752, 2.038, 1.856], [7.631, 2.594, 10.339], [1.365, 4.152, 0.85], [9.853, 8.823, 5.135], [8.967, 6.046, 5.242], [8.859, 4.514, 7.723], [6.171, 4.226, 1.631], [4.501, 10.143, 8.598], [2.244, 8.087, 2.759], [9.287, 7.346, 8.018], [8.807, 8.096, 2.307], [0.139, 2.812, 3.156], [10.898, 10.012, 8.298], [2.222, 0.787, 9.411], [6.759, 2.614, 4.908], [6.739, 8.112, 4.83], [8.409, 10.191, 6.959], [3.757, 5.96, 1.509], [0.691, 6.384, 5.496], [6.434, 5.28, 4.459], [6.958, 10.299, 9.806], [0.686, 6.911, 0.075], [2.238, 8.677, 8.576], [0.217, 9.696, 2.859], [0.402, 1.642, 0.511], [9.957, 0.477, 4.375], [9.27, 0.61, 9.726]], "O": [[9.074, 4.73, 2.485], [5.984, 1.057, 0.829], [9.68, 8.66, 10.441], [10.969, 6.66, 2.77], [7.34, 10.749, 4.22], [3.593, 2.367, 0.938], [7.37, 2.009, 7.654], [2.421, 3.876, 9.186], [0.665, 6.173, 8.451], [9.678, 1.547, 6.813], [3.784, 3.34, 3.802], [1.663, 4.872, 3.5], [9.212, 3.439, 4.8], [3.574, 5.652, 7.18], [7.094, 6.893, 10.407], [1.411, 9.397, 5.504], [0.162, 2.395, 8.9], [4.638, 7.799, 10.864], [6.127, 4.895, 7.28], [9.431, 10.59, 1.392], [5.234, 4.761, 10.008], [4.875, 2.259, 9.226], [5.19, 0.895, 3.549], [1.075, 0.939, 6.28], [0.945, 9.75, 10.846], [3.823, 10.04, 0.718], [3.494, 10.967, 5.302], [5.935, 7.097, 2.253], [4.402, 8.564, 6.038], [4.338, 9.726, 3.148], [3.665, 2.845, 6.796], [10.04, 4.305, 10.429]], "Zr": [[5.816, 2.922, 11.031], [10.215, 3.348, 1.139], [7.648, 6.118, 8.656], [7.677, 6.822, 3.505], [8.97, 9.813, 3.467], [7.862, 0.953, 5.847], [7.606, 3.305, 2.964], [5.531, 10.0, 4.843], [1.654, 2.416, 7.49], [10.994, 0.636, 2.375], [5.315, 6.638, 5.939], [4.074, 8.158, 1.819], [10.317, 5.835, 6.999], [0.374, 8.138, 9.239], [5.791, 8.657, 9.391], [3.097, 9.634, 6.988], [8.027, 0.732, 0.277], [9.048, 2.599, 8.75], [10.58, 10.468, 6.314], [4.251, 0.571, 1.869], [5.941, 0.641, 8.469], [10.568, 4.971, 4.006], [8.214, 8.213, 6.345], [4.819, 1.922, 5.208]]}}, "structure_relaxed_by_dft": {"cubic_cell_side_angstrom": 11.117, "positions_angstrom": {"Hf": [[4.772, 5.075, 3.226], [0.398, 8.011, 4.309], [0.178, 0.36, 9.867], [8.867, 9.829, 8.995], [10.537, 8.499, 1.185], [2.315, 10.119, 3.744], [7.648, 4.297, 5.935], [1.734, 6.208, 1.831], [10.787, 2.197, 5.157], [2.097, 3.013, 2.579], [4.396, 4.181, 8.252], [2.351, 5.242, 5.541], [0.735, 5.14, 10.188], [5.652, 6.025, 0.457], [2.152, 2.441, 10.667], [2.889, 10.045, 10.038]], "N": [[0.772, 3.776, 6.178], [6.55, 7.585, 7.756], [5.809, 0.38, 6.374], [3.867, 6.269, 4.572], [2.208, 0.817, 2.788], [8.77, 2.058, 1.83], [7.594, 2.556, 10.318], [1.371, 4.171, 0.84], [9.875, 8.868, 5.151], [9.017, 6.03, 5.254], [8.877, 4.522, 7.743], [6.192, 4.226, 1.627], [4.51, 10.182, 8.626], [2.247, 8.102, 2.733], [9.33, 7.359, 8.026], [8.858, 8.103, 2.34], [0.134, 2.82, 3.17], [10.912, 10.035, 8.319], [2.249, 0.794, 9.434], [6.761, 2.601, 4.901], [6.775, 8.115, 4.851], [8.429, 10.212, 6.973], [3.768, 5.976, 1.53], [0.707, 6.387, 5.503], [6.45, 5.277, 4.487], [6.964, 10.303, 9.804], [0.696, 6.927, 0.076], [2.249, 8.713, 8.595], [0.224, 9.734, 2.885], [0.429, 1.647, 0.518], [9.932, 0.497, 4.394], [9.269, 0.604, 9.751]], "O": [[9.128, 4.732, 2.48], [5.978, 1.036, 0.817], [9.72, 8.674, 10.463], [11.017, 6.684, 2.797], [7.343, 10.756, 4.214], [3.589, 2.351, 0.951], [7.366, 2.063, 7.619], [2.414, 3.898, 9.192], [0.68, 6.194, 8.481], [9.673, 1.542, 6.824], [3.77, 3.361, 3.829], [1.664, 4.87, 3.502], [9.188, 3.448, 4.779], [3.594, 5.664, 7.16], [7.105, 6.892, 10.43], [1.423, 9.408, 5.519], [0.153, 2.348, 8.899], [4.656, 7.806, 10.904], [6.144, 4.915, 7.317], [9.446, 10.613, 1.42], [5.209, 4.757, 10.041], [4.871, 2.276, 9.216], [5.2, 0.879, 3.562], [1.051, 0.968, 6.266], [0.958, 9.777, 10.846], [3.825, 10.053, 0.734], [3.509, 10.985, 5.311], [5.972, 7.084, 2.253], [4.429, 8.577, 6.07], [4.339, 9.734, 3.173], [3.646, 2.885, 6.783], [10.071, 4.288, 10.437]], "Zr": [[5.794, 2.912, 11.052], [10.247, 3.348, 1.136], [7.68, 6.131, 8.681], [7.666, 6.839, 3.496], [8.986, 9.841, 3.465], [7.875, 0.935, 5.841], [7.634, 3.308, 2.968], [5.54, 10.007, 4.866], [1.645, 2.445, 7.482], [11.023, 0.642, 2.377], [5.321, 6.638, 5.952], [4.091, 8.156, 1.848], [10.368, 5.826, 7.02], [0.397, 8.143, 9.263], [5.784, 8.669, 9.41], [3.122, 9.676, 7.011], [8.026, 0.74, 0.274], [9.046, 2.6, 8.739], [10.614, 10.506, 6.34], [4.26, 0.554, 1.884], [5.961, 0.656, 8.482], [10.574, 5.0, 4.018], [8.257, 8.234, 6.362], [4.816, 1.911, 5.213]]}}, "run_times": ["melt and quench on the learned potential PET-MAD-S 1.6 (with VASP's single points, to correct its pressure), 6 runs (104 atoms): 4,385 to 14,986 s each on 4 vCPUs (AMD EPYC, Intel Xeon).", "r²SCAN+rVV10 relaxation in VASP, 6 runs (104 atoms): 542 to 998 s each on 16 vCPUs (AMD EPYC, Intel Xeon).", "r²SCAN response to a field in VASP, 4 runs (104 atoms): 1,473 to 3,708 s each on 16 vCPUs (AMD EPYC, Intel Xeon).", "r²SCAN+rVV10 force constants in VASP, 4 runs (104 atoms): 603 to 1,219 s each on 16 vCPUs (AMD EPYC).", "r²SCAN+rVV10 elastic constants in VASP, 6 runs (104 atoms): 1,011 to 1,607 s each on 16 vCPUs (AMD EPYC).", "HSE06 levels in VASP, 4 runs (104 atoms): 299 to 371 s each on 16 vCPUs (AMD EPYC, Intel Xeon).", "r²SCAN optical spectrum in VASP, 4 runs (104 atoms): 624 to 1,466 s each on 16 vCPUs (AMD EPYC, Intel Xeon)."]}